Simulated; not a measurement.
{"formula": "FeAl2TeO8", "space_group": "Cmmm", "property": "band gap", "method": {"name": "HSE06, without phonons or spin–orbit coupling, but for the values that name the coupling", "program": "dft", "known_error": "In our tests on 44 magnetic insulators of 3d metals, HSE06 missed the measured gap, mostly an edge of absorption, by 0.7 eV on average, and was usually too wide."}, "notes": ["Whether the gap is direct is judged in the zone of the magnetic cell, which is twice as large as the crystal's primitive cell and folds its bands.", "Excitations within a partly filled d shell can absorb light far below this gap.", "That is with the moments along c, and is only an estimate, since a magnet's band edges may be other states in the two methods.", "The remaining notes are on the crystal's structure and ground state.", "r²SCAN+U can choose the wrong magnetic order, or give one to a crystal that really has none."], "values": {"band_gap_eV": 2.94, "gap_type": "indirect", "least_direct_gap_eV": 2.99, "band_gap_with_spin_orbit_eV": 2.94, "sizes_of_the_largest_moments_within_atomic_spheres_μB": {"Fe": 1.76}}, "structure": {"cell": {"a": 6.142, "b": 6.376, "c": 5.813}, "sites": [["Fe", "2a", 0, 0, 0], ["Al", "4l", 0, 0.5, 0.2406], ["Te", "2d", 0, 0, 0.5], ["O", "4g", 0.3005, 0, 0], ["O", "4h", 0.3105, 0, 0.5], ["O", "8n", 0, 0.1952, 0.2476]], "relaxed_in": "r²SCAN+U (U = 2.5 eV on Fe)", "starting_structure": "a calculated one from the Alexandria database"}, "ground_state": {"method": "r²SCAN+U", "program": "dft", "energy_above_hull_meV_per_atom": 90, "band_gap_eV": 1.61, "band_gap_with_spin_orbit_eV": 1.61, "magnetic_order": "antiferromagnetic"}, "notes_on_the_results": {"notes": ["Spin–orbit coupling doesn't change the gap in r²SCAN+U on this structure, and so is taken not to change HSE06's."]}, "run_times": {"this_property": ["HSE06 single point with band energies (24 atoms, 36 k-points, bands at 7 k-points, spin-polarised): 53 s on 16 vCPUs (AMD EPYC)."]}}